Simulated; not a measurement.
{"formula": "Zr4AlSnN2", "space_group": "P-6m2", "property": "plasma frequency and Fermi velocity", "method": {"name": "r²SCAN", "program": "The DFT code and BoltzTraP2 26.3.1", "known_error": "In our tests on 28 metals, its plasma frequencies missed the measured ones by 13% in the median and were mostly too high, most of all in the magnets Fe and FeSn, at 1.7 and 2.6 times the measured."}, "notes": ["BoltzTraP2 interpolated the bands from 132 irreducible k-points. The sums over the Fermi surface are at 300 K, without spin–orbit coupling. The plasma frequency is Drude's, unscreened. All electrons are taken to have one mean free path λ, which isn't calculated. Correlations that make electrons heavier are left out."], "values": {"plasma_frequency_eV": 4.28, "rms_fermi_velocity_1e5_m_per_s": 5.73, "resistivity_times_mean_free_path_1e-16_ohm_m2": 16.4, "lowest_plasma_frequency_eV": 2.93, "highest_plasma_frequency_eV": 4.81, "resistivity_times_mean_free_path_along_best_axis_1e-16_ohm_m2": 13.8, "resistivity_times_mean_free_path_along_worst_axis_1e-16_ohm_m2": 25.9}, "structure": {"cell": {"a": 3.269, "c": 14.537}, "sites": [["Zr", "2g", 0, 0, 0.3345], ["Zr", "2h", "1/3", "2/3", 0.1592], ["Al", "1a", 0, 0, 0], ["Sn", "1d", "1/3", "2/3", 0.5], ["N", "2i", "2/3", "1/3", 0.2455]], "relaxed_in": "r²SCAN", "starting_structure": "a calculated one from the Open Quantum Materials Database"}, "ground_state": {"method": "r²SCAN", "program": "dft", "energy_above_hull_meV_per_atom": 91, "magnetic_order": "none"}, "notes_on_the_results": {"notes": ["The plasma frequency is 4.81 eV in the ab plane and 2.93 along c, with a root mean square of 4.28. On their own k-mesh, these sums have 0.36 states per eV and atom at the Fermi level.", "The resistivity times λ is 13.8 × 10⁻¹⁶ Ω m² in the ab plane and 25.9 along c, with a harmonic mean of 16.4."]}, "run_times": {"this_property": ["r²SCAN single point with band energies, 2 runs (8 atoms, 432 k-points): 16 s (bands at 72 k-points) and 23 s (bands at 132 k-points) on 4 vCPUs (AMD EPYC).", "r²SCAN single point with band energies (8 atoms, 432 k-points, bands at 320 k-points): 15 s on 16 vCPUs (AMD EPYC).", "BoltzTraP2, band interpolation and Boltzmann transport, 2 runs (8 atoms, 6 bands): 5 s (132 irreducible k-points) and 6 s (72 irreducible k-points) on 4 vCPUs (AMD EPYC).", "Together these used 7.3 vCPU-minutes."]}}